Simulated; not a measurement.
{"series": "exchange with a surface group, as the reaction changes (crystal: Si; face: (001)-2×1; cover of the other sites: Cl; strain: strained by +3.0% in its plane; at a surface Si atom)", "what_changes": "the reaction", "about": "These values are gathered from the members' own records, and the series may have further members that aren't given here. A pair of members is compared in the methods that have both. The methods disagree on it if two put it in opposite orders, each by more than any stated margin, and it's otherwise too close to tell if one is within that margin. Signs are counted likewise. A percentage is null where the mean size is within the margin. Agreement between methods doesn't show that they're right.", "quantities": [{"quantity": "the barrier from the lowest earlier minimum on the surface to the saddle, in eV", "methods_and_checks": ["Plane-wave PAW DFT on slabs in the DFT code, with no zero-point terms. A learned potential proposed the structures, r²SCAN+rVV10 converged them, and any other method is a single point on those. This sort of step hasn't been checked against measurements. Where 17 of our saddles' energies from the gas were set against experiments, mostly for small molecules on silicon and metals, r²SCAN+rVV10 was off by 0.38 eV on average (70% of their mean size), and too low in 16. On the same structures the error was 0.30 eV (55%) in rev-vdW-DF2, 0.28 eV (51%) in RPBE. RPBE has no dispersion term, so can put a state that dispersion binds, as it does a large adsorbed molecule, far too high. The methods' agreement is therefore also counted without it. A value “on a cluster” is a hybrid's on the slab, corrected to the named method on a cluster that is cut from it, and so isn't independent of that hybrid's."], "members": [{"member": "GeH₄(g) + Cl* → H* + GeH₃Cl(g)", "r²SCAN+rVV10": 1.52, "CCSD(T) on a cluster": 1.62, "HSE06-D3(BJ)": 1.46, "rev-vdW-DF2": 1.38, "RPBE": 1.98, "ωB97M-V": 1.51}, {"member": "H₂(g) + Cl* → H* + HCl(g)", "r²SCAN+rVV10": 1.87, "CCSD(T) on a cluster": 2.04, "HSE06-D3(BJ)": 1.87, "rev-vdW-DF2": 1.82, "RPBE": 2.2, "ωB97M-V": 1.96}, {"member": "SiH₄(g) + Cl* → H* + SiH₃Cl(g)", "r²SCAN+rVV10": 1.47, "CCSD(T) on a cluster": 1.61, "HSE06-D3(BJ)": 1.44, "rev-vdW-DF2": 1.39, "RPBE": 1.95, "ωB97M-V": 1.53}], "agreement": {"margin": 0.03, "all methods but CCSD(T) on a cluster and RPBE": {"on_each_member's_sign": {"agree": 3, "disagree": 0}, "on_each_pair's_order": {"agree": 2, "disagree": 0, "too_close_to_tell": 1}}, "all methods": {"on_each_member's_sign": {"agree": 3, "disagree": 0}, "on_each_pair's_order": {"agree": 2, "disagree": 0, "too_close_to_tell": 1}}, "HSE06-D3(BJ) against r²SCAN+rVV10": {"on_each_member's_sign": {"agree": 3, "disagree": 0}, "on_each_pair's_order": {"agree": 2, "disagree": 0, "too_close_to_tell": 1}, "mean_difference": -0.03, "mean_absolute_difference_as_percent_of_the_mean_size": 1.9, "mean_absolute_difference_in_changes_between_members_as_percent_of_their_mean_size": 15.0}, "rev-vdW-DF2 against r²SCAN+rVV10": {"on_each_member's_sign": {"agree": 3, "disagree": 0}, "on_each_pair's_order": {"agree": 2, "disagree": 0, "too_close_to_tell": 1}, "mean_difference": -0.09, "mean_absolute_difference_as_percent_of_the_mean_size": 5.6, "mean_absolute_difference_in_changes_between_members_as_percent_of_their_mean_size": 22.5}, "ωB97M-V against r²SCAN+rVV10": {"on_each_member's_sign": {"agree": 3, "disagree": 0}, "on_each_pair's_order": {"agree": 2, "disagree": 0, "too_close_to_tell": 1}, "mean_difference": 0.0467, "mean_absolute_difference_as_percent_of_the_mean_size": 3.3, "mean_absolute_difference_in_changes_between_members_as_percent_of_their_mean_size": 25.0}, "CCSD(T) on a cluster against r²SCAN+rVV10": {"on_each_member's_sign": {"agree": 3, "disagree": 0}, "on_each_pair's_order": {"agree": 2, "disagree": 0, "too_close_to_tell": 1}, "mean_difference": 0.137, "mean_absolute_difference_as_percent_of_the_mean_size": 8.4, "mean_absolute_difference_in_changes_between_members_as_percent_of_their_mean_size": 17.5}, "RPBE against r²SCAN+rVV10": {"on_each_member's_sign": {"agree": 3, "disagree": 0}, "on_each_pair's_order": {"agree": 2, "disagree": 0, "too_close_to_tell": 1}, "mean_difference": 0.423, "mean_absolute_difference_as_percent_of_the_mean_size": 26.1, "mean_absolute_difference_in_changes_between_members_as_percent_of_their_mean_size": 37.5}}}, {"quantity": "the largest rise on the whole way from the reactants to the products, any desorption included, in eV", "methods_and_checks": ["Plane-wave PAW DFT on slabs in the DFT code, with no zero-point terms. A learned potential proposed the structures, r²SCAN+rVV10 converged them, and any other method is a single point on those. This sort of step hasn't been checked against measurements. Where 17 of our saddles' energies from the gas were set against experiments, mostly for small molecules on silicon and metals, r²SCAN+rVV10 was off by 0.38 eV on average (70% of their mean size), and too low in 16. On the same structures the error was 0.30 eV (55%) in rev-vdW-DF2, 0.28 eV (51%) in RPBE. RPBE has no dispersion term, so can put a state that dispersion binds, as it does a large adsorbed molecule, far too high. The methods' agreement is therefore also counted without it. A value “on a cluster” is a hybrid's on the slab, corrected to the named method on a cluster that is cut from it, and so isn't independent of that hybrid's."], "members": [{"member": "GeH₄(g) + Cl* → H* + GeH₃Cl(g)", "r²SCAN+rVV10": 1.52, "CCSD(T) on a cluster": 1.62, "HSE06-D3(BJ)": 1.46, "rev-vdW-DF2": 1.38, "RPBE": 2.09, "ωB97M-V": 1.51}, {"member": "H₂(g) + Cl* → H* + HCl(g)", "r²SCAN+rVV10": 1.87, "CCSD(T) on a cluster": 2.04, "HSE06-D3(BJ)": 1.87, "rev-vdW-DF2": 1.82, "RPBE": 2.2, "ωB97M-V": 1.96}, {"member": "SiH₄(g) + Cl* → H* + SiH₃Cl(g)", "r²SCAN+rVV10": 1.47, "CCSD(T) on a cluster": 1.61, "HSE06-D3(BJ)": 1.44, "rev-vdW-DF2": 1.39, "RPBE": 2.03, "ωB97M-V": 1.53}], "agreement": {"margin": 0.03, "all methods but CCSD(T) on a cluster and RPBE": {"on_each_member's_sign": {"agree": 3, "disagree": 0}, "on_each_pair's_order": {"agree": 2, "disagree": 0, "too_close_to_tell": 1}}, "all methods": {"on_each_member's_sign": {"agree": 3, "disagree": 0}, "on_each_pair's_order": {"agree": 2, "disagree": 0, "too_close_to_tell": 1}}, "HSE06-D3(BJ) against r²SCAN+rVV10": {"on_each_member's_sign": {"agree": 3, "disagree": 0}, "on_each_pair's_order": {"agree": 2, "disagree": 0, "too_close_to_tell": 1}, "mean_difference": -0.03, "mean_absolute_difference_as_percent_of_the_mean_size": 1.9, "mean_absolute_difference_in_changes_between_members_as_percent_of_their_mean_size": 15.0}, "rev-vdW-DF2 against r²SCAN+rVV10": {"on_each_member's_sign": {"agree": 3, "disagree": 0}, "on_each_pair's_order": {"agree": 2, "disagree": 0, "too_close_to_tell": 1}, "mean_difference": -0.09, "mean_absolute_difference_as_percent_of_the_mean_size": 5.6, "mean_absolute_difference_in_changes_between_members_as_percent_of_their_mean_size": 22.5}, "ωB97M-V against r²SCAN+rVV10": {"on_each_member's_sign": {"agree": 3, "disagree": 0}, "on_each_pair's_order": {"agree": 2, "disagree": 0, "too_close_to_tell": 1}, "mean_difference": 0.0467, "mean_absolute_difference_as_percent_of_the_mean_size": 3.3, "mean_absolute_difference_in_changes_between_members_as_percent_of_their_mean_size": 25.0}, "CCSD(T) on a cluster against r²SCAN+rVV10": {"on_each_member's_sign": {"agree": 3, "disagree": 0}, "on_each_pair's_order": {"agree": 2, "disagree": 0, "too_close_to_tell": 1}, "mean_difference": 0.137, "mean_absolute_difference_as_percent_of_the_mean_size": 8.4, "mean_absolute_difference_in_changes_between_members_as_percent_of_their_mean_size": 17.5}, "RPBE against r²SCAN+rVV10": {"on_each_member's_sign": {"agree": 3, "disagree": 0}, "on_each_pair's_order": {"agree": 3, "disagree": 0}, "mean_difference": 0.487, "mean_absolute_difference_as_percent_of_the_mean_size": 30.0, "mean_absolute_difference_in_changes_between_members_as_percent_of_their_mean_size": 60.0}}}, {"quantity": "the saddle's energy from the gas, in eV", "methods_and_checks": ["Plane-wave PAW DFT on slabs in the DFT code, with no zero-point terms. A learned potential proposed the structures, r²SCAN+rVV10 converged them, and any other method is a single point on those. This sort of step hasn't been checked against measurements. Where 17 of our saddles' energies from the gas were set against experiments, mostly for small molecules on silicon and metals, r²SCAN+rVV10 was off by 0.38 eV on average (70% of their mean size), and too low in 16. On the same structures the error was 0.30 eV (55%) in rev-vdW-DF2, 0.28 eV (51%) in RPBE. RPBE has no dispersion term, so can put a state that dispersion binds, as it does a large adsorbed molecule, far too high. The methods' agreement is therefore also counted without it. A value “on a cluster” is a hybrid's on the slab, corrected to the named method on a cluster that is cut from it, and so isn't independent of that hybrid's."], "members": [{"member": "GeH₄(g) + Cl* → H* + GeH₃Cl(g)", "r²SCAN+rVV10": 1.41, "CCSD(T) on a cluster": 1.48, "HSE06-D3(BJ)": 1.29, "rev-vdW-DF2": 1.27, "RPBE": 2.09, "ωB97M-V": 1.37}, {"member": "H₂(g) + Cl* → H* + HCl(g)", "r²SCAN+rVV10": 1.84, "CCSD(T) on a cluster": 2.0, "HSE06-D3(BJ)": 1.83, "rev-vdW-DF2": 1.79, "RPBE": 2.22, "ωB97M-V": 1.92}, {"member": "SiH₄(g) + Cl* → H* + SiH₃Cl(g)", "r²SCAN+rVV10": 1.35, "CCSD(T) on a cluster": 1.46, "HSE06-D3(BJ)": 1.27, "rev-vdW-DF2": 1.27, "RPBE": 2.03, "ωB97M-V": 1.38}], "agreement": {"margin": 0.03, "all methods but CCSD(T) on a cluster and RPBE": {"on_each_member's_sign": {"agree": 3, "disagree": 0}, "on_each_pair's_order": {"agree": 2, "disagree": 0, "too_close_to_tell": 1}}, "all methods": {"on_each_member's_sign": {"agree": 3, "disagree": 0}, "on_each_pair's_order": {"agree": 2, "disagree": 0, "too_close_to_tell": 1}}, "HSE06-D3(BJ) against r²SCAN+rVV10": {"on_each_member's_sign": {"agree": 3, "disagree": 0}, "on_each_pair's_order": {"agree": 2, "disagree": 0, "too_close_to_tell": 1}, "mean_difference": -0.07, "mean_absolute_difference_as_percent_of_the_mean_size": 4.6, "mean_absolute_difference_in_changes_between_members_as_percent_of_their_mean_size": 22.4}, "rev-vdW-DF2 against r²SCAN+rVV10": {"on_each_member's_sign": {"agree": 3, "disagree": 0}, "on_each_pair's_order": {"agree": 2, "disagree": 0, "too_close_to_tell": 1}, "mean_difference": -0.09, "mean_absolute_difference_as_percent_of_the_mean_size": 5.9, "mean_absolute_difference_in_changes_between_members_as_percent_of_their_mean_size": 18.4}, "ωB97M-V against r²SCAN+rVV10": {"on_each_member's_sign": {"agree": 3, "disagree": 0}, "on_each_pair's_order": {"agree": 2, "disagree": 0, "too_close_to_tell": 1}, "mean_difference": 0.0233, "mean_absolute_difference_as_percent_of_the_mean_size": 3.3, "mean_absolute_difference_in_changes_between_members_as_percent_of_their_mean_size": 24.5}, "CCSD(T) on a cluster against r²SCAN+rVV10": {"on_each_member's_sign": {"agree": 3, "disagree": 0}, "on_each_pair's_order": {"agree": 2, "disagree": 0, "too_close_to_tell": 1}, "mean_difference": 0.113, "mean_absolute_difference_as_percent_of_the_mean_size": 7.4, "mean_absolute_difference_in_changes_between_members_as_percent_of_their_mean_size": 18.4}, "RPBE against r²SCAN+rVV10": {"on_each_member's_sign": {"agree": 3, "disagree": 0}, "on_each_pair's_order": {"agree": 3, "disagree": 0}, "mean_difference": 0.58, "mean_absolute_difference_as_percent_of_the_mean_size": 37.8, "mean_absolute_difference_in_changes_between_members_as_percent_of_their_mean_size": 61.2}}}, {"quantity": "the adsorption energy, in eV", "methods_and_checks": ["Plane-wave PAW DFT on slabs in the DFT code, with no zero-point terms. A learned potential proposed the structures, r²SCAN+rVV10 converged them, and any other method is a single point on those. This sort of step hasn't been checked against measurements. Where 17 of our saddles' energies from the gas were set against experiments, mostly for small molecules on silicon and metals, r²SCAN+rVV10 was off by 0.38 eV on average (70% of their mean size), and too low in 16. On the same structures the error was 0.30 eV (55%) in rev-vdW-DF2, 0.28 eV (51%) in RPBE. RPBE has no dispersion term, so can put a state that dispersion binds, as it does a large adsorbed molecule, far too high. The methods' agreement is therefore also counted without it. A value “on a cluster” is a hybrid's on the slab, corrected to the named method on a cluster that is cut from it, and so isn't independent of that hybrid's."], "members": [{"member": "GeH₄(g) + Cl* → H* + GeH₃Cl(g)", "r²SCAN+rVV10": -0.11, "CCSD(T) on a cluster": -0.14, "HSE06-D3(BJ)": -0.16, "rev-vdW-DF2": -0.11, "RPBE": 0.11, "ωB97M-V": -0.14}, {"member": "H₂(g) + Cl* → H* + HCl(g)", "r²SCAN+rVV10": -0.03, "CCSD(T) on a cluster": -0.04, "HSE06-D3(BJ)": -0.05, "rev-vdW-DF2": -0.04, "RPBE": 0.01, "ωB97M-V": -0.04}, {"member": "SiH₄(g) + Cl* → H* + SiH₃Cl(g)", "r²SCAN+rVV10": -0.12, "CCSD(T) on a cluster": -0.15, "HSE06-D3(BJ)": -0.17, "rev-vdW-DF2": -0.12, "RPBE": 0.08, "ωB97M-V": -0.15}], "agreement": {"margin": 0.03, "all methods but CCSD(T) on a cluster and RPBE": {"on_each_member's_sign": {"agree": 2, "disagree": 0, "too_close_to_tell": 1}, "on_each_pair's_order": {"agree": 2, "disagree": 0, "too_close_to_tell": 1}}, "all methods": {"on_each_member's_sign": {"agree": 0, "disagree": 2, "too_close_to_tell": 1}, "on_each_pair's_order": {"agree": 0, "disagree": 2, "too_close_to_tell": 1}}, "HSE06-D3(BJ) against r²SCAN+rVV10": {"on_each_member's_sign": {"agree": 2, "disagree": 0, "too_close_to_tell": 1}, "on_each_pair's_order": {"agree": 2, "disagree": 0, "too_close_to_tell": 1}, "mean_difference": -0.04, "mean_absolute_difference_as_percent_of_the_mean_size": 46.2, "mean_absolute_difference_in_changes_between_members_as_percent_of_their_mean_size": 33.3}, "rev-vdW-DF2 against r²SCAN+rVV10": {"on_each_member's_sign": {"agree": 2, "disagree": 0, "too_close_to_tell": 1}, "on_each_pair's_order": {"agree": 2, "disagree": 0, "too_close_to_tell": 1}, "mean_difference": -0.00333, "mean_absolute_difference_as_percent_of_the_mean_size": 3.8, "mean_absolute_difference_in_changes_between_members_as_percent_of_their_mean_size": 11.1}, "ωB97M-V against r²SCAN+rVV10": {"on_each_member's_sign": {"agree": 2, "disagree": 0, "too_close_to_tell": 1}, "on_each_pair's_order": {"agree": 2, "disagree": 0, "too_close_to_tell": 1}, "mean_difference": -0.0233, "mean_absolute_difference_as_percent_of_the_mean_size": 26.9, "mean_absolute_difference_in_changes_between_members_as_percent_of_their_mean_size": 22.2}, "CCSD(T) on a cluster against r²SCAN+rVV10": {"on_each_member's_sign": {"agree": 2, "disagree": 0, "too_close_to_tell": 1}, "on_each_pair's_order": {"agree": 2, "disagree": 0, "too_close_to_tell": 1}, "mean_difference": -0.0233, "mean_absolute_difference_as_percent_of_the_mean_size": 26.9, "mean_absolute_difference_in_changes_between_members_as_percent_of_their_mean_size": 22.2}, "RPBE against r²SCAN+rVV10": {"on_each_member's_sign": {"agree": 0, "disagree": 2, "too_close_to_tell": 1}, "on_each_pair's_order": {"agree": 0, "disagree": 2, "too_close_to_tell": 1}, "mean_difference": 0.153, "mean_absolute_difference_as_percent_of_the_mean_size": 176.9, "mean_absolute_difference_in_changes_between_members_as_percent_of_their_mean_size": 200.0}}}, {"quantity": "the reaction energy, in eV", "methods_and_checks": ["Plane-wave PAW DFT on slabs in the DFT code, with no zero-point terms. A learned potential proposed the structures, r²SCAN+rVV10 converged them, and any other method is a single point on those. This sort of step hasn't been checked against measurements. Where 17 of our saddles' energies from the gas were set against experiments, mostly for small molecules on silicon and metals, r²SCAN+rVV10 was off by 0.38 eV on average (70% of their mean size), and too low in 16. On the same structures the error was 0.30 eV (55%) in rev-vdW-DF2, 0.28 eV (51%) in RPBE. RPBE has no dispersion term, so can put a state that dispersion binds, as it does a large adsorbed molecule, far too high. The methods' agreement is therefore also counted without it. A value “on a cluster” is a hybrid's on the slab, corrected to the named method on a cluster that is cut from it, and so isn't independent of that hybrid's."], "members": [{"member": "GeH₄(g) + Cl* → H* + GeH₃Cl(g)", "r²SCAN+rVV10": 0.27, "CCSD(T) on a cluster": 0.26, "HSE06-D3(BJ)": 0.29, "rev-vdW-DF2": 0.27, "RPBE": 0.08, "ωB97M-V": 0.26}, {"member": "H₂(g) + Cl* → H* + HCl(g)", "r²SCAN+rVV10": 0.79, "CCSD(T) on a cluster": 0.71, "HSE06-D3(BJ)": 0.76, "rev-vdW-DF2": 0.79, "RPBE": 0.53, "ωB97M-V": 0.74}, {"member": "SiH₄(g) + Cl* → H* + SiH₃Cl(g)", "r²SCAN+rVV10": 0.0, "CCSD(T) on a cluster": -0.02, "HSE06-D3(BJ)": 0.04, "rev-vdW-DF2": 0.04, "RPBE": -0.14, "ωB97M-V": 0.0}], "agreement": {"margin": 0.03, "all methods but CCSD(T) on a cluster and RPBE": {"on_each_member's_sign": {"agree": 2, "disagree": 0, "too_close_to_tell": 1}, "on_each_pair's_order": {"agree": 3, "disagree": 0}}, "all methods": {"on_each_member's_sign": {"agree": 2, "disagree": 1}, "on_each_pair's_order": {"agree": 3, "disagree": 0}}, "HSE06-D3(BJ) against r²SCAN+rVV10": {"on_each_member's_sign": {"agree": 2, "disagree": 0, "too_close_to_tell": 1}, "on_each_pair's_order": {"agree": 3, "disagree": 0}, "mean_difference": 0.01, "mean_absolute_difference_as_percent_of_the_mean_size": 8.5, "mean_absolute_difference_in_changes_between_members_as_percent_of_their_mean_size": 8.9}, "rev-vdW-DF2 against r²SCAN+rVV10": {"on_each_member's_sign": {"agree": 2, "disagree": 0, "too_close_to_tell": 1}, "on_each_pair's_order": {"agree": 3, "disagree": 0}, "mean_difference": 0.0133, "mean_absolute_difference_as_percent_of_the_mean_size": 3.8, "mean_absolute_difference_in_changes_between_members_as_percent_of_their_mean_size": 5.1}, "ωB97M-V against r²SCAN+rVV10": {"on_each_member's_sign": {"agree": 2, "disagree": 0, "too_close_to_tell": 1}, "on_each_pair's_order": {"agree": 3, "disagree": 0}, "mean_difference": -0.02, "mean_absolute_difference_as_percent_of_the_mean_size": 5.7, "mean_absolute_difference_in_changes_between_members_as_percent_of_their_mean_size": 6.3}, "CCSD(T) on a cluster against r²SCAN+rVV10": {"on_each_member's_sign": {"agree": 2, "disagree": 0, "too_close_to_tell": 1}, "on_each_pair's_order": {"agree": 3, "disagree": 0}, "mean_difference": -0.0367, "mean_absolute_difference_as_percent_of_the_mean_size": 10.4, "mean_absolute_difference_in_changes_between_members_as_percent_of_their_mean_size": 8.9}, "RPBE against r²SCAN+rVV10": {"on_each_member's_sign": {"agree": 2, "disagree": 0, "too_close_to_tell": 1}, "on_each_pair's_order": {"agree": 3, "disagree": 0}, "mean_difference": -0.197, "mean_absolute_difference_as_percent_of_the_mean_size": 55.7, "mean_absolute_difference_in_changes_between_members_as_percent_of_their_mean_size": 15.2}}}]}